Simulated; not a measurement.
{"formula": "In2S3", "space_group": "C2/m", "property": "phonon spectrum", "method": {"name": "harmonic phonons by finite displacements in r²SCAN", "program": "Our DFT code for the forces and phonopy 4.13 for the interpolation, with our own scripts for the force constants and sums", "known_error": "In our tests of r²SCAN, 11 of 136 crystals with a measured structure had an imaginary mode, and in 7 crystals whose lowest mode was at 20i to 73i cm⁻¹, VASP's lay within 9 cm⁻¹ of it."}, "notes": ["The force constants are from frozen waves at 6 distinct wavevectors, on a superlattice that is at least 7 Å across.", "The LO–TO splitting is from Born charges and ε∞ found by perturbation theory in our DFT code with r²SCAN.", "The optical frequencies at Γ are without the shift of the longitudinal modes.", "The zone's boundary is listed only where a wave doubles the cell.", "The dispersion's lines are in the reciprocal axes of the conventional cell, and run from Γ up to the wave that doubles the primitive cell. A point with * is interpolated, which is least sure for the lowest branches, and can make a real mode imaginary. At ζ = 0 the longitudinal modes have their shift for that direction. On a superlattice under 10 Å across, a low mode with * can be off by half or more, as one was in our test of HfVGe.", "A negative frequency is an imaginary one.", "Wavevectors q are in the reciprocal axes of the conventional cell."], "caution": "Some of these results are doubtful; see the notes after them.", "structure": {"cell": {"a": 16.496, "b": 3.947, "c": 7.531, "beta": 102.71}, "sites": [["In", "4i", 0.0883, 0, 0.3036], ["In", "4i", 0.3369, 0, 0.1858], ["S", "4i", 0.1713, 0, 0.0598], ["S", "4i", 0.1825, 0, 0.6063], ["S", "4i", 0.4989, 0, 0.2462]], "relaxed_in": "r²SCAN", "starting_structure": "a calculated one from the Open Quantum Materials Database"}, "values": {"has_imaginary_modes": true, "most_imaginary_frequency_cm-1": -62, "most_imaginary_at": "q = (1/2, 1/2, 0)", "highest_frequency_cm-1": 373, "optical_frequencies_at_gamma_cm-1": [-58, 43, 53, 61, 68, 68, 98, 111, 132, 144, 153, 174, 184, 201, 201, 210, 230, 230, 251, 274, 310, 323, 324, 330, 336, 350, 359], "highest_longitudinal_frequency_at_gamma_cm-1": 373, "frequencies_at_zone_boundary_cm-1": {"q = (1/2, 1/2, 0)": [-62, 57, 61, 63, 64, 69, 76, 89, 102, 119, 124, 133, 151, 168, 194, 198, 207, 212, 241, 241, 270, 281, 288, 290, 320, 331, 344, 345, 351, 360], "q = (1, 0, 0)": [-59, 33, 40, 47, 52, 54, 63, 67, 79, 102, 118, 119, 128, 155, 174, 184, 196, 201, 231, 240, 242, 250, 281, 311, 321, 324, 330, 353, 354, 370], "q = (0, 0, 1/2)": [32, 38, 39, 53, 54, 66, 78, 87, 88, 92, 104, 106, 138, 145, 179, 184, 192, 209, 222, 228, 236, 245, 312, 324, 327, 327, 334, 338, 344, 371], "q = (1, 0, 1/2)": [35, 36, 41, 56, 57, 62, 73, 76, 91, 100, 109, 119, 126, 139, 179, 183, 193, 210, 215, 230, 236, 244, 298, 322, 327, 327, 342, 344, 350, 364], "q = (1/2, 1/2, 1/2)": [54, 61, 64, 65, 71, 79, 81, 83, 85, 86, 130, 139, 161, 161, 200, 203, 206, 210, 236, 243, 270, 282, 299, 300, 325, 328, 341, 342, 355, 356]}, "dispersion_cm-1": {"(ζ, 0, 0)": {"ζ = 0": [-58, 0, 0, 0, 43, 53, 61, 68, 68, 98, 121, 132, 145, 153, 174, 184, 201, 202, 229, 230, 245, 251, 281, 310, 323, 324, 330, 346, 359, 371], "ζ = 1/2*": [-58, 22, 27, 39, 43, 55, 60, 67, 73, 100, 119, 128, 136, 154, 174, 184, 197, 202, 231, 234, 245, 250, 281, 310, 322, 324, 330, 348, 358, 371], "ζ = 11/12*": [-59, 33, 40, 46, 53, 54, 62, 67, 79, 102, 117, 120, 129, 155, 173, 184, 196, 201, 231, 240, 243, 250, 281, 311, 321, 324, 330, 353, 355, 370], "ζ = 1": [-59, 33, 40, 47, 52, 54, 63, 67, 79, 102, 118, 119, 128, 155, 174, 184, 196, 201, 231, 240, 242, 250, 281, 311, 321, 324, 330, 353, 354, 370]}, "(0, ζ, 0)": {"ζ = 0": [-58, 0, 0, 0, 43, 53, 61, 68, 68, 98, 111, 132, 144, 153, 180, 184, 201, 201, 210, 229, 251, 273, 274, 310, 323, 324, 336, 350, 359, 360], "ζ = 1/2*": [-62, 56, 60, 64, 66, 68, 74, 93, 101, 119, 122, 136, 151, 168, 194, 197, 208, 213, 239, 242, 270, 281, 288, 290, 320, 331, 344, 345, 351, 360], "ζ = 1": [-59, 33, 40, 47, 52, 54, 63, 67, 79, 102, 118, 119, 128, 155, 174, 184, 196, 201, 231, 240, 242, 250, 281, 311, 321, 324, 330, 353, 354, 370]}, "(0, 0, ζ)": {"ζ = 0": [-36, 0, 0, 0, 43, 53, 61, 68, 68, 98, 111, 132, 146, 153, 174, 184, 201, 202, 224, 229, 230, 251, 310, 318, 323, 324, 330, 338, 359, 364], "ζ = 1/4*": [19, 22, 38, 42, 50, 59, 63, 66, 74, 96, 107, 127, 142, 149, 176, 184, 195, 207, 223, 229, 232, 249, 312, 320, 325, 328, 329, 337, 352, 369], "ζ = 1/2": [32, 38, 39, 53, 54, 66, 78, 87, 88, 92, 104, 106, 138, 145, 179, 184, 192, 209, 222, 228, 236, 245, 312, 324, 327, 327, 334, 338, 344, 371]}}, "density_of_states": {"bin_width_cm-1": 20, "percent_of_modes": [0, 3, 8, 10, 7, 6, 5, 4, 1, 6, 7, 5, 3, 4, 4, 3, 8, 10, 1], "percent_imaginary": 1.8}, "mean_frequency_cm-1": null, "zero_point_energy_meV_per_atom": null, "vibrational_entropy_J_per_K_mol_atoms": null, "isochoric_heat_capacity_J_per_K_mol_atoms": null}, "measured": ["Measured on In2S3 (beta, I41/amd): highest zone-centre phonon 368 cm⁻¹ (300 K, Raman).", "Measured on In2S3 (tetragonal defect spinel, I41/amd): highest zone-centre phonon 367 cm⁻¹ (Raman scattering)."], "ground_state": {"method": "r²SCAN", "program": "our DFT code", "energy_above_hull_meV_per_atom": 30, "magnetic_order": "none"}, "notes_on_the_results": {"notes": ["There are imaginary modes at 3 of the 6 wavevectors that were calculated. The lowest calculated mode is 62i cm⁻¹ at q = (1/2, 1/2, 0). It has 95% of its kinetic energy on S, and moves the atoms mostly along c. S moves furthest. So the crystal would distort at 0 K, unless zero-point motion prevents it. Heat can make such a structure stable, which harmonic phonons can't show.", "The sums over the modes don't count as values, since they need every mode to be real. With every imaginary mode, which is 1.8% of all, taken as a real one of the same size, the sums over the zone give a mean frequency of 188 cm⁻¹, a zero-point energy of 35.0 meV per atom, and at 298 K an entropy of 33.7 and a heat capacity of 22.9 J/(K·mol of atoms).", "The remaining notes are on the crystal's structure and ground state.", "The crystal lies 30 meV per atom above another structure of this formula, a measured one (COD 4000813) in space group I4_1/amd.", "At its size, the gap in r²SCAN is typically 20 to 40% too narrow, by our tests, and can be under half the real one."]}, "run_times": {"this_property": ["Our DFT code, r²SCAN single point, 83 runs: from 11 s (10 atoms, 288 k-points) to 50 s (20 atoms, 144 k-points) on 16 vCPUs, summing to 38 min.", "Our DFT code, r²SCAN DFPT permittivity and Born charges with their ground state (10 atoms, 96 k-points, further k-points of its own for the field's response): 42 s on 16 vCPUs (AMD EPYC).", "phonopy, phonon spectrum and thermal properties from given force constants (10 atoms): 3 s on 4 vCPUs (AMD EPYC).", "phonopy, phonon density of states from given force constants (10 atoms): 2 s on 4 vCPUs (AMD EPYC).", "phonopy, phonon dispersion from given force constants (10 atoms): 2 s on 4 vCPUs (AMD EPYC).", "Together these used 10 vCPU-hours."]}}